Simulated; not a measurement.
{"formula": "MnFe6Al3", "space_group": "P2_1/m", "property": "magnetic ground state among collinear orders", "method": {"name": "r²SCAN", "program": "dft", "known_error": "On metals of V to Ni other than oxides and halides in our tests, it told rightly whether a magnet has a net moment or is an antiferromagnet in 82 of 96, made strong magnets' net moments 14% too large on average, and gave moments to 13 of 22 that have no magnetic order. Its competing phases and elements may have used any of our builds. Put on one zero, their energies agreed within 0.13 meV per atom in nine of ten, but about one magnetic run in fifty ended in another state."}, "notes": ["The moments are spins alone, and a site's is that within a sphere whose radius is about 0.4 of its atom's shortest bond.", "A label such as Fe1 counts that element's sites, in the structure's order.", "Moments that are too large can reverse the polarisation's sign, as they do in iron.", "r²SCAN puts the magnetic metals Cr, Fe and Co too low in energy beside many of their compounds, so one that has been made can seem unstable, most of all where that element is among its competing phases.", "In our tests r²SCAN made most magnetic metals' net moments too large, a few by over half. A weak moment can be several times too large, and even a large one may not be real."], "caution": "Some of these results are doubtful; see the notes after them.", "values": {"magnetic_order": "ferromagnetic", "kind_of_order_is_decided_in_this_method": true, "net_moment_μB_per_formula_unit": 17.78, "magnetisation_T": 1.65, "site_moments_μB": {"Mn": 3.26, "Fe1": 2.61, "Fe2": 2.62, "Fe3": 2.46, "Fe4": 2.67, "Fe5": 2.59, "Fe6": 2.56, "Al1": -0.1, "Al2": -0.12, "Al3": -0.09}, "spin_polarisation_at_fermi_level_percent": -21, "list_of_orders": [{"order": "parallel spins", "energy_meV_per_magnetic_atom": 0}, {"order": "spins opposed in none of the Fe1–Fe6 pairs at 2.41 Å, none of the Fe3–Fe5 pairs at 2.50 Å, none of the Fe1–Mn pairs at 2.55 Å and all of the Fe4–Mn pairs at 2.61 Å", "energy_meV_per_magnetic_atom": 30}, {"order": "spins opposed in none of the Fe1–Fe6 pairs at 2.41 Å, all of the Fe3–Fe5 pairs at 2.50 Å, none of the Fe1–Mn pairs at 2.55 Å and all of the Fe4–Mn pairs at 2.61 Å", "energy_meV_per_magnetic_atom": 43}, {"order": "Fe opposed to Mn (spins opposed in none of the Fe1–Fe6 pairs at 2.41 Å, none of the Fe3–Fe5 pairs at 2.50 Å, all of the Fe1–Mn pairs at 2.55 Å and all of the Fe4–Mn pairs at 2.61 Å)", "energy_meV_per_magnetic_atom": 56}, {"order": "spins opposed in all of the Fe1–Fe6 pairs at 2.41 Å, none of the Fe3–Fe5 pairs at 2.50 Å, none of the Fe1–Mn pairs at 2.55 Å and none of the Fe4–Mn pairs at 2.61 Å", "energy_meV_per_magnetic_atom": 132}]}, "structure": {"cell": {"a": 6.276, "b": 4.028, "c": 10.891, "beta": 114.41}, "sites": [["Mn", "2e", -0.0262, 0.25, 0.4152], ["Fe", "2e", 0.0843, 0.25, 0.739], ["Fe", "2e", 0.2971, 0.25, 0.3277], ["Fe", "2e", 0.5016, 0.25, 0.9395], ["Fe", "2e", 0.6979, 0.25, 0.5408], ["Fe", "2e", 0.7659, 0.25, 0.8197], ["Fe", "2e", 0.9, 0.25, 0.136], ["Al", "2e", 0.1709, 0.25, 0.0144], ["Al", "2e", 0.3659, 0.25, 0.6135], ["Al", "2e", 0.5789, 0.25, 0.2119]], "relaxed_in": "r²SCAN", "starting_structure": "a calculated one from the Alexandria database"}, "ground_state": {"method": "r²SCAN", "program": "dft", "energy_above_hull_meV_per_atom": 69}, "notes_on_the_results": {"notes": ["By their coarse meshes of k-points, the list's energies can be several meV off.", "The polarisation is averaged over about 0.1 eV, and is negative since it favours the minority spin.", "The crystal's relaxation moved far from the starting structure.", "This is the lowest state found from 52 collinear starts. The list's distances and energies, per Mn or Fe atom, are from rougher runs with fewer k-points, on the structure relaxed from parallel spins. With the two compared states relaxed and with the full k-points, the best other state lies 26 meV per Mn or Fe atom higher. The list leaves out further states, from +55 up."]}}